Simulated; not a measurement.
{"formula": "Sr2CoScAsO3", "space_group": "P4/nmm", "property": "Bader charges", "method": {"name": "r²SCAN, with Bader's analysis of the density", "program": "our DFT code", "known_error": "In our tests on over 100 crystals, our DFT code's and VASP's mean charges of an element differed by 0.01 e in the median, and by about 0.3 e at most, in perchlorates, where our DFT code's match a calculation with all the electrons."}, "notes": ["Sites are numbered by element in the order of the structure's list, and are given only where an element's atoms differ by 0.05 e or more.", "A Bader charge is not an oxidation state: in a salt it's usually smaller, and in an alloy it also counts how the atoms share the space.", "Our own script averages the atoms' charges, and gives any maximum of the density on a bond between two like atoms of a non-metal or metalloid to those atoms.", "Electrons between the atoms, as in an electride, count as an atom's unless the density has a maximum there.", "The remaining notes are on the crystal's structure and ground state.", "Without a U, r²SCAN can turn an insulating oxide or halide with moments into a metal.", "r²SCAN can give a metal moments that are too large, or that the real one lacks, and can choose the wrong order."], "caution": "The crystal's structure or ground state is in some doubt; see the notes after the results.", "values": {"mean_charges_e": {"Sr": 1.55, "Co": 0.08, "Sc": 1.99, "As": -0.8, "O": -1.46}, "charges_of_unlike_sites_e": {"Sr1": 1.51, "Sr2": 1.59}, "mean_basin_volumes_Å3": {"Sr": 17.2, "Co": 13.5, "Sc": 8.6, "As": 24.2, "O": 15.4}}, "structure": {"origin_choice": 2, "cell": {"a": 4.047, "c": 15.478}, "sites": [["Sr", "2c", 0.25, 0.25, 0.1821], ["Sr", "2c", 0.25, 0.25, 0.4124], ["Co", "2a", 0.75, 0.25, 0], ["Sc", "2c", 0.25, 0.25, 0.6957], ["As", "2c", 0.25, 0.25, 0.9258], ["O", "2c", 0.25, 0.25, 0.5679], ["O", "4f", 0.75, 0.25, 0.2827]], "relaxed_in": "r²SCAN", "starting_structure": "a calculated one from the Open Quantum Materials Database"}, "ground_state": {"method": "r²SCAN", "program": "our DFT code", "energy_above_hull_meV_per_atom": 0, "magnetic_order": "ferromagnetic", "kind_of_order_is_decided_in_this_method": false}, "notes_on_the_results": {"notes": ["The remaining notes are on the crystal's structure and ground state.", "The magnetic order is undecided, since the lowest states are too close to rank with confidence."]}, "run_times": {"this_property": ["Our DFT code, r²SCAN single point with Bader charges (16 atoms, 392 k-points, spin-polarised): 31 s on 16 vCPUs (AMD EPYC)."]}}